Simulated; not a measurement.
{"formula": "Y2ScAs2", "space_group": "P4/mbm", "property": "relaxed structure and formation energy", "method": {"name": "r²SCAN", "program": "dft", "known_error": "On compounds other than oxides and halides in our tests, it missed measured formation enthalpies by 0.06 eV per atom and volumes by 1.6% on average. Its competing phases and elements may have used any of our builds. Put on one zero, their energies agreed within 0.13 meV per atom in nine of ten, but about one magnetic run in fifty ended in another state."}, "notes": ["A learned potential took the relaxation's first steps, and DFT finished it. No distortion of lower symmetry was looked for, except any that an order of spins or orbitals brings, so the crystal may be unstable against one.", "The hull is built from a list of measured and predicted phases of these elements, in the same method. Most of those were relaxed by a learned potential and then loosely by DFT, which in a few left the potential's cell as it was.", "In our tests the cohesive energies of 22 transition metals missed by 0.4 eV per atom on average, and a compound carries its elements' errors in proportion.", "The states at the Fermi level are averaged over about 0.1 eV.", "Our list of phases has no other structure of this formula, so none was compared."], "caution": "Some of these results are doubtful; see the notes after them.", "structure": {"cell": {"a": 7.55, "c": 3.993}, "sites": [["Y", "4g", 0.1557, 0.6557, 0], ["Sc", "2b", 0, 0, 0.5], ["As", "4h", 0.3463, 0.8463, 0.5]], "relaxed_in": "r²SCAN", "before_relaxation": {"source": "a calculated one from the Alexandria database", "space_group": "P4/mbm", "cell": {"a": 7.559, "c": 4}, "sites": [["Y", "4g", 0.1568, 0.6568, 0], ["Sc", "2b", 0, 0, 0.5], ["As", "4h", 0.3483, 0.8483, 0.5]]}}, "values": {"formation_energy_eV_per_atom": -1.371, "energy_above_hull_meV_per_atom": 82, "cohesive_energy_eV_per_atom": 4.97, "band_gap_eV": 0.0, "states_at_fermi_level_per_eV_per_atom": 0.7, "unenhanced_sommerfeld_coefficient_mJ_per_K2_per_mol_of_atoms": 1.65, "density_g_per_cm3": 5.44, "volume_Å3_per_atom": 22.76, "magnetic_order": "ferromagnetic", "kind_of_order_is_decided_in_this_method": true, "net_moment_μB_per_formula_unit": 0.75, "dimensions_of_bonding": 3, "is_polar": false, "nearest_neighbours_Å": {"Y–As": 2.85, "Sc–As": 2.86}, "neighbours": {"Y": "6 As (2 at 2.85 and 4 at 3.07 Å), 1 Y at 3.33 Å and 4 Sc at 3.48 Å [distorted YAs₆ trigonal prism]", "Sc": "4 As at 2.86 Å and 8 Y at 3.48 Å", "As": "6 Y (2 at 2.85 and 4 at 3.07 Å) and 2 Sc at 2.86 Å"}, "shortest_distances_of_other_pairs_Å": {"Sc–Sc": 3.99}, "lowest_mixture_of_other_formulas": [{"formula": "YAs", "space_group": "Fm-3m", "share_of_atoms": 0.8, "formation_energy_eV_per_atom": -1.816, "structure_is_from": "the Materials Project"}, {"formula": "Sc", "share_of_atoms": 0.2}], "energy_above_that_mixture_meV_per_atom": 82}, "notes_on_the_results": {"notes": ["Through its 6 As, Y shares faces with 3 Y, edges with 6 Y and 4 Sc, and corners with 8 Y (Y–As–Y 147°) and 4 Sc. Through its 4 As, Sc shares edges with 8 Y, and corners with 8 Y and 4 Sc (Sc–As–Sc 138°).", "The formation energy is relative to hcp Y (ferromagnetic in r²SCAN, unlike the real metal; the moments lower that metal by about 40 meV per Y atom), hcp Sc (ferromagnetic in r²SCAN, unlike the real metal; the moments lower that metal by about 40 meV per Sc atom) and black As (not its usual form).", "DFT often gives a metal weak moments that the real one lacks, so this one's may not be real."]}, "run_times": {"relaxation_and_ground_state": ["The learned potential PET-MAD, first guess at the structure, which DFT may not use (10 atoms): 11 s on 4 vCPUs (AMD EPYC).", "r²SCAN single point, 5 runs (10 atoms): from 5 s (192 k-points, light settings) to 34 s (192 k-points, spin-polarised, light settings) on 4 vCPUs, summing to 1.8 min.", "r²SCAN single point, 5 runs (spin-polarised): from 15 s (10 atoms, 400 k-points) to 34 s (20 atoms, 96 k-points, light settings) on 16 vCPUs (AMD EPYC), summing to 2.2 min.", "r²SCAN relaxation (10 atoms, 160 k-points, spin-polarised, 5 steps): 12 s on 16 vCPUs (AMD EPYC).", "r²SCAN single point with band energies, 2 runs (10 atoms, 400 k-points, spin-polarised): 21 s (bands at 23 k-points) and 29 s (bands at 119 k-points) on 16 vCPUs (AMD EPYC).", "Together these used 60 vCPU-minutes."]}}